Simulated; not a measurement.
{"series": "I on O in InGaZnO₄", "what_changes": "the dopant's concentration, and with it the shape of its ordered array", "about": "These values are gathered from the members' own records, and the series may have further members that aren't given here. A pair of members is compared in the methods that have both. The methods disagree on it if two put it in opposite orders, each by more than any stated margin, and it's otherwise too close to tell if one is within that margin. Signs are counted likewise. A percentage is null where the mean size is within the margin. Agreement between methods doesn't show that they're right.", "quantities": [{"quantity": "free electrons for each dopant, with holes negative", "methods_and_checks": ["Plane-wave PAW calculations in VASP 6.6.1 (our patched build) of ordered supercells with the undoped lattice, on r²SCAN's structures (with rVV10 in a layered host), with no spin–orbit coupling. Our own script unfolds their bands onto the host's."], "members": [{"member": "1.56% of the O sites (7.7×10²⁰ cm⁻³)", "note": "It takes the site O 3a, beside 1 Ga and 3 Zn.", "r²SCAN": 1.0, "TASK": 1.0, "LAK": 1.0}, {"member": "2.78% of the O sites (1.4×10²¹ cm⁻³)", "note": "It takes the site O 3a, beside 1 Ga and 3 Zn. In HSE06, r²SCAN and LAK a band edge isn't well defined.", "HSE06": 1.0, "r²SCAN": 1.0, "TASK": 1.0, "LAK": 1.0}, {"member": "6.25% of the O sites (3.1×10²¹ cm⁻³)", "note": "It takes the site O 3a, beside 1 Ga and 3 Zn. The dopant's neighbours lie only 2.46 Å from the next dopant's, so this structure and its levels may be peculiar to this array. In HSE06, r²SCAN, TASK and LAK its carriers are neither clearly free nor clearly bound. In HSE06, r²SCAN, TASK and LAK a band edge isn't well defined."}], "agreement": {"margin": 0.15, "all methods": {"on_each_member's_sign": {"agree": 2, "disagree": 0}, "on_each_pair's_order": {"agree": 0, "disagree": 0, "too_close_to_tell": 1}}, "TASK against r²SCAN": {"on_each_member's_sign": {"agree": 2, "disagree": 0}, "on_each_pair's_order": {"agree": 0, "disagree": 0, "too_close_to_tell": 1}, "mean_difference": 0.0, "mean_absolute_difference_as_percent_of_the_mean_size": 0.0, "mean_absolute_difference_in_changes_between_members_as_percent_of_their_mean_size": null}, "LAK against r²SCAN": {"on_each_member's_sign": {"agree": 2, "disagree": 0}, "on_each_pair's_order": {"agree": 0, "disagree": 0, "too_close_to_tell": 1}, "mean_difference": 0.0, "mean_absolute_difference_as_percent_of_the_mean_size": 0.0, "mean_absolute_difference_in_changes_between_members_as_percent_of_their_mean_size": null}}}, {"quantity": "the change in the gap between the host's band edges, at the undoped lattice, in eV", "methods_and_checks": ["Plane-wave PAW calculations in VASP 6.6.1 (our patched build) of ordered supercells with the undoped lattice, on r²SCAN's structures (with rVV10 in a layered host), with no spin–orbit coupling. Our own script unfolds their bands onto the host's. None of these functionals has the carriers' dynamical screening, which narrows a real doped crystal's gap, and only the hybrid has part of their exchange. The gap's narrowing by carriers missed our check: for Si in β-Ga₂O₃ and Zn in GaAs, HSE06 gave only about 12% of that inferred from measurements, and the meta-GGAs about 5%. For 11 isovalent dopants in tetrahedral hosts and In₂O₃, HSE06's change of gap, with the lattice free, always had the measured sign, and a median error of 0.02 eV, or 18% (15 to 34% in the meta-GGAs). It missed our check on the differences between one host's dopants. The array's shape matters. For 147 dopants in two shapes of cell, scaled to one concentration, r²SCAN's change of gap differed by a median of 0.012 eV (28% of it), and for one in ten by over 0.04 eV, or more than its own size. The edges are the host's own, at 0.33 of the way from Γ to Z and at Γ, and each is the mean of any states that the dopant splits, at one k-point of the cell. Its own states, a split-off one or another valley may lie further into the gap."], "members": [{"member": "1.56% of the O sites (7.7×10²⁰ cm⁻³)", "note": "It takes the site O 3a, beside 1 Ga and 3 Zn.", "r²SCAN": 0.0, "TASK": -0.012, "LAK": 0.027}, {"member": "2.78% of the O sites (1.4×10²¹ cm⁻³)", "note": "It takes the site O 3a, beside 1 Ga and 3 Zn. In HSE06, r²SCAN and LAK a band edge isn't well defined.", "TASK": -0.053}, {"member": "6.25% of the O sites (3.1×10²¹ cm⁻³)", "note": "It takes the site O 3a, beside 1 Ga and 3 Zn. The dopant's neighbours lie only 2.46 Å from the next dopant's, so this structure and its levels may be peculiar to this array. In HSE06, r²SCAN, TASK and LAK its carriers are neither clearly free nor clearly bound. In HSE06, r²SCAN, TASK and LAK a band edge isn't well defined."}]}, {"quantity": "the change in the gap once the lattice is free, in eV", "methods_and_checks": ["Plane-wave PAW calculations in VASP 6.6.1 (our patched build) of ordered supercells with the undoped lattice, on r²SCAN's structures (with rVV10 in a layered host), with no spin–orbit coupling. Our own script unfolds their bands onto the host's. None of these functionals has the carriers' dynamical screening, which narrows a real doped crystal's gap, and only the hybrid has part of their exchange. The gap's narrowing by carriers missed our check: for Si in β-Ga₂O₃ and Zn in GaAs, HSE06 gave only about 12% of that inferred from measurements, and the meta-GGAs about 5%. For 11 isovalent dopants in tetrahedral hosts and In₂O₃, HSE06's change of gap, with the lattice free, always had the measured sign, and a median error of 0.02 eV, or 18% (15 to 34% in the meta-GGAs). It missed our check on the differences between one host's dopants. The array's shape matters. For 147 dopants in two shapes of cell, scaled to one concentration, r²SCAN's change of gap differed by a median of 0.012 eV (28% of it), and for one in ten by over 0.04 eV, or more than its own size. The edges are the host's own, at 0.33 of the way from Γ to Z and at Γ, and each is the mean of any states that the dopant splits, at one k-point of the cell. Its own states, a split-off one or another valley may lie further into the gap. To that is added the undoped host's change of gap, in r²SCAN, under the strain that would free the doped cell."], "members": [{"member": "1.56% of the O sites (7.7×10²⁰ cm⁻³)", "note": "It takes the site O 3a, beside 1 Ga and 3 Zn.", "r²SCAN": -0.088, "TASK": -0.099, "LAK": -0.061}, {"member": "2.78% of the O sites (1.4×10²¹ cm⁻³)", "note": "It takes the site O 3a, beside 1 Ga and 3 Zn. In HSE06, r²SCAN and LAK a band edge isn't well defined.", "TASK": -0.209}, {"member": "6.25% of the O sites (3.1×10²¹ cm⁻³)", "note": "It takes the site O 3a, beside 1 Ga and 3 Zn. The dopant's neighbours lie only 2.46 Å from the next dopant's, so this structure and its levels may be peculiar to this array. In HSE06, r²SCAN, TASK and LAK its carriers are neither clearly free nor clearly bound. In HSE06, r²SCAN, TASK and LAK a band edge isn't well defined."}]}, {"quantity": "the Fermi level's depth into the conduction band, in eV", "methods_and_checks": ["Plane-wave PAW calculations in VASP 6.6.1 (our patched build) of ordered supercells with the undoped lattice, on r²SCAN's structures (with rVV10 in a layered host), with no spin–orbit coupling. Our own script unfolds their bands onto the host's. The rise of the absorption edge, or of the Fermi level over the valence edge, missed our check: for 10 donors in oxides and GaN, HSE06's was always above the measured one, by a median of 0.24 eV, or 82%, and the meta-GGAs' by 0.23 to 0.29 eV. It had the right order in 39 of the 41 pairs of one lab's samples that differ by over 0.05 eV. Between two shapes of cell, for 120 donors and acceptors in r²SCAN, the dopant's effect on the Fermi level differed by a median of 0.006 eV (2% of its depth), and for one in ten by over 0.04 eV (9%). Its effect on the mass differed by under 4% of the mass for nine in ten."], "members": [{"member": "1.56% of the O sites (7.7×10²⁰ cm⁻³)", "note": "It takes the site O 3a, beside 1 Ga and 3 Zn.", "r²SCAN": 1.021, "TASK": 0.945, "LAK": 0.988}, {"member": "2.78% of the O sites (1.4×10²¹ cm⁻³)", "note": "It takes the site O 3a, beside 1 Ga and 3 Zn. In HSE06, r²SCAN and LAK a band edge isn't well defined.", "HSE06": 1.373, "r²SCAN": 1.338, "TASK": 1.257, "LAK": 1.302}], "agreement": {"margin": 0.03, "all methods": {"on_each_member's_sign": {"agree": 2, "disagree": 0}, "on_each_pair's_order": {"agree": 1, "disagree": 0}}, "TASK against r²SCAN": {"on_each_member's_sign": {"agree": 2, "disagree": 0}, "on_each_pair's_order": {"agree": 1, "disagree": 0}, "mean_difference": -0.0785, "mean_absolute_difference_as_percent_of_the_mean_size": 6.7, "mean_absolute_difference_in_changes_between_members_as_percent_of_their_mean_size": 1.6}, "LAK against r²SCAN": {"on_each_member's_sign": {"agree": 2, "disagree": 0}, "on_each_pair's_order": {"agree": 1, "disagree": 0}, "mean_difference": -0.0345, "mean_absolute_difference_as_percent_of_the_mean_size": 2.9, "mean_absolute_difference_in_changes_between_members_as_percent_of_their_mean_size": 0.9}}}, {"quantity": "the electrons' optical mass, in free electron masses", "methods_and_checks": ["Plane-wave PAW calculations in VASP 6.6.1 (our patched build) of ordered supercells with the undoped lattice, on r²SCAN's structures (with rVV10 in a layered host), with no spin–orbit coupling. Our own script unfolds their bands onto the host's. The masses missed our check against measured plasma energies: for 10 pairs of host and dopant, HSE06's median error was 32%, and the meta-GGAs' 19 to 34%. In HSE06, Mo in In₂O₃ got no mass, and counts as a miss. P in Ge was within 1%, Sn in In₂O₃ about 10% too light, C in GaAs 45% too heavy, and Nb in SrTiO₃ 65% too light. Two labs' masses for Al in ZnO themselves differ by a factor of 1.8. Between two shapes of cell, for 120 donors and acceptors in r²SCAN, the dopant's effect on the Fermi level differed by a median of 0.006 eV (2% of its depth), and for one in ten by over 0.04 eV (9%). Its effect on the mass differed by under 4% of the mass for nine in ten."], "members": [{"member": "1.56% of the O sites (7.7×10²⁰ cm⁻³)", "note": "It takes the site O 3a, beside 1 Ga and 3 Zn.", "r²SCAN": 0.38, "TASK": 0.386, "LAK": 0.383}, {"member": "2.78% of the O sites (1.4×10²¹ cm⁻³)", "note": "It takes the site O 3a, beside 1 Ga and 3 Zn. In HSE06, r²SCAN and LAK a band edge isn't well defined.", "HSE06": 0.44, "r²SCAN": 0.463, "TASK": 0.469, "LAK": 0.464}], "agreement": {"margin": 0.04, "all methods": {"on_each_member's_sign": {"agree": 2, "disagree": 0}, "on_each_pair's_order": {"agree": 1, "disagree": 0}}, "TASK against r²SCAN": {"on_each_member's_sign": {"agree": 2, "disagree": 0}, "on_each_pair's_order": {"agree": 1, "disagree": 0}, "mean_difference": 0.006, "mean_absolute_difference_as_percent_of_the_mean_size": 1.4, "mean_absolute_difference_in_changes_between_members_as_percent_of_their_mean_size": 0.0}, "LAK against r²SCAN": {"on_each_member's_sign": {"agree": 2, "disagree": 0}, "on_each_pair's_order": {"agree": 1, "disagree": 0}, "mean_difference": 0.002, "mean_absolute_difference_as_percent_of_the_mean_size": 0.5, "mean_absolute_difference_in_changes_between_members_as_percent_of_their_mean_size": 2.4}}}, {"quantity": "the electrons' optical mass over that of the undoped host's rigid bands with as many, less one, in %", "methods_and_checks": ["Plane-wave PAW calculations in VASP 6.6.1 (our patched build) of ordered supercells with the undoped lattice, on r²SCAN's structures (with rVV10 in a layered host), with no spin–orbit coupling. Our own script unfolds their bands onto the host's. Between two shapes of cell, for 120 donors and acceptors in r²SCAN, the dopant's effect on the Fermi level differed by a median of 0.006 eV (2% of its depth), and for one in ten by over 0.04 eV (9%). Its effect on the mass differed by under 4% of the mass for nine in ten."], "members": [{"member": "1.56% of the O sites (7.7×10²⁰ cm⁻³)", "note": "It takes the site O 3a, beside 1 Ga and 3 Zn.", "r²SCAN": -3.0, "TASK": -4.0, "LAK": -3.0}, {"member": "2.78% of the O sites (1.4×10²¹ cm⁻³)", "note": "It takes the site O 3a, beside 1 Ga and 3 Zn. In HSE06, r²SCAN and LAK a band edge isn't well defined.", "HSE06": -3.0, "r²SCAN": 0.0, "TASK": -1.0, "LAK": 0.0}], "agreement": {"margin": 8.0, "all methods": {"on_each_member's_sign": {"agree": 0, "disagree": 0, "too_close_to_tell": 2}, "on_each_pair's_order": {"agree": 0, "disagree": 0, "too_close_to_tell": 1}}, "TASK against r²SCAN": {"on_each_member's_sign": {"agree": 0, "disagree": 0, "too_close_to_tell": 2}, "on_each_pair's_order": {"agree": 0, "disagree": 0, "too_close_to_tell": 1}, "mean_difference": -1.0, "mean_absolute_difference_as_percent_of_the_mean_size": null, "mean_absolute_difference_in_changes_between_members_as_percent_of_their_mean_size": null}, "LAK against r²SCAN": {"on_each_member's_sign": {"agree": 0, "disagree": 0, "too_close_to_tell": 2}, "on_each_pair's_order": {"agree": 0, "disagree": 0, "too_close_to_tell": 1}, "mean_difference": 0.0, "mean_absolute_difference_as_percent_of_the_mean_size": null, "mean_absolute_difference_in_changes_between_members_as_percent_of_their_mean_size": null}}}, {"quantity": "the rise of the vertical absorption edge with electrons, at the undoped lattice, in eV", "methods_and_checks": ["Plane-wave PAW calculations in VASP 6.6.1 (our patched build) of ordered supercells with the undoped lattice, on r²SCAN's structures (with rVV10 in a layered host), with no spin–orbit coupling. Our own script unfolds their bands onto the host's. None of these functionals has the carriers' dynamical screening, which narrows a real doped crystal's gap, and only the hybrid has part of their exchange. The rise of the absorption edge, or of the Fermi level over the valence edge, missed our check: for 10 donors in oxides and GaN, HSE06's was always above the measured one, by a median of 0.24 eV, or 82%, and the meta-GGAs' by 0.23 to 0.29 eV. It had the right order in 39 of the 41 pairs of one lab's samples that differ by over 0.05 eV."], "members": [{"member": "1.56% of the O sites (7.7×10²⁰ cm⁻³)", "note": "It takes the site O 3a, beside 1 Ga and 3 Zn.", "r²SCAN": 1.022, "TASK": 0.936, "LAK": 1.017}, {"member": "2.78% of the O sites (1.4×10²¹ cm⁻³)", "note": "It takes the site O 3a, beside 1 Ga and 3 Zn. In HSE06, r²SCAN and LAK a band edge isn't well defined.", "TASK": 1.215}]}, {"quantity": "the lattice's mean linear strain over the dopants' density, in Å³", "methods_and_checks": ["r²SCAN in VASP 6.6.1 (our patched build): the stress of an ordered supercell, relaxed at the undoped lattice, over the host's stiffness. Against measured lattices, for 17 dopants in Si, Ge, diamond, GaAs, GaSb and two oxides, the median error in the strain over the dopants' density was 0.25 Å³, or 9%, with every sign right, which passed our check. In those oxides, Nb's in SrTiO₃ was 1% too large, and Sn's in In₂O₃ 37% too small. It has no layered host."], "members": [{"member": "1.56% of the O sites (7.7×10²⁰ cm⁻³)", "note": "It takes the site O 3a, beside 1 Ga and 3 Zn.", "r²SCAN": 8.15}, {"member": "2.78% of the O sites (1.4×10²¹ cm⁻³)", "note": "It takes the site O 3a, beside 1 Ga and 3 Zn. In HSE06, r²SCAN and LAK a band edge isn't well defined.", "r²SCAN": 8.35}, {"member": "6.25% of the O sites (3.1×10²¹ cm⁻³)", "note": "It takes the site O 3a, beside 1 Ga and 3 Zn. The dopant's neighbours lie only 2.46 Å from the next dopant's, so this structure and its levels may be peculiar to this array. In HSE06, r²SCAN, TASK and LAK its carriers are neither clearly free nor clearly bound. In HSE06, r²SCAN, TASK and LAK a band edge isn't well defined.", "r²SCAN": 8.54}]}]}